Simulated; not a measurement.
{"formula": "LaCu2O4", "space_group": "C2/c", "property": "dielectric response", "method": {"name": "r²SCAN finite displacements for the vibrations and the Born charges, by forces and Berry phases, and HSE06 perturbation theory for the electronic permittivity, at 0 K, in its magnetic order", "program": "dft", "known_error": "In our tests of this method on magnetic insulators in which HSE06 gave a value, most of them with a U, the electronic permittivity was typically 5% from the measured one (12 crystals, whose mean errors reached 10%), and the static one typically 7% (15, many measured at room temperature, whose mean errors reached 21%)."}, "notes": ["Perturbation theory here doesn't take r²SCAN with spin, so the electronic permittivity is HSE06's, on the same structure.", "The indices and the reflectance, at normal incidence, hold well below the gap and above the vibrations, and the polarisability is by Clausius and Mossotti's relation. A single permittivity is a mean over directions, and the single index and the reflectance follow from the mean electronic permittivity. The principal indices are listed lowest first, and the birefringence is their spread.", "Tensors have x along a and y in the plane of a and b, and a Born tensor is that of the atom at its site's listed position, with a row for each direction of the field. An element's sites are numbered in the structure's order.", "The listed frequencies are harmonic, at Γ and transverse, with each degenerate set given once. Stability away from Γ wasn't calculated.", "The remaining notes are on the crystal's structure and ground state.", "r²SCAN can choose the wrong magnetic order, or give one to a crystal that really has none."], "caution": "Some of these results are doubtful; see the notes after them.", "structure": {"cell": {"a": 8.201, "b": 9.746, "c": 5.843, "beta": 133.87}, "sites": [["La", "4e", 0, 0.3754, 0.25], ["Cu", "4a", 0, 0, 0], ["Cu", "4c", 0.25, 0.25, 0], ["O", "8f", 0.1504, 0.1757, 0.1761], ["O", "8f", 0.2261, 0.4221, 0.1117]], "relaxed_in": "r²SCAN", "starting_structure": "a calculated one from the Materials Project"}, "values": {"static_permittivity": 13.5, "electronic_permittivity": 5.81, "ionic_permittivity": 7.64, "refractive_index": 2.41, "principal_refractive_indices": [2.109, 2.439, 2.653], "birefringence": 0.544, "reflectance_below_the_gap": 0.171, "electronic_polarisability_Å3_per_formula_unit": 12.4, "static_permittivity_tensor": [[14.3, 0, -1.7], [0, 14.7, 0], [-1.7, 0, 11.3]], "electronic_permittivity_tensor": [[5.53, 0, -0.67], [0, 7.04, 0], [-0.67, 0, 4.86]], "born_charges_e": [{"site": "La", "mean": 4.4, "tensor": [[4.74, 0, -0.36], [0, 4.28, 0], [-0.25, 0, 4.18]]}, {"site": "Cu1", "mean": 1.92, "tensor": [[1.36, 0.44, 0.27], [0.87, 2.64, -0.37], [0.29, -0.53, 1.77]]}, {"site": "Cu2", "mean": 1.41, "tensor": [[2.31, -0.53, -0.94], [0.03, 1.12, -0.94], [-1.24, 0.41, 0.79]]}, {"site": "O1", "mean": -1.99, "tensor": [[-2.31, -0.04, 0.71], [-0.58, -1.66, 0.69], [0.28, 0.35, -2.0]]}, {"site": "O2", "mean": -1.87, "tensor": [[-1.9, 0.49, -0.19], [0.74, -2.36, 0.49], [0.33, -0.47, -1.37]]}], "infrared_active_frequencies_cm-1": [133, 140, 148, 162, 173, 175, 187, 190, 192, 248, 265, 310, 328, 354, 384, 419, 446, 473, 485, 497, 565, 580, 597, 620], "permittivity_that_each_adds": [0.64, 0.58, 1.17, 0.04, 0.35, 0.43, 0.01, 0.18, 0.06, 0.89, 0.13, 0.55, 0.54, 0.08, 0.14, 0.01, 0.36, 0.17, 0.35, 0.06, 0.47, 0.41, 0.01, 0.0], "other_optical_frequencies_cm-1": [146, 151, 166, 249, 278, 288, 295, 362, 392, 440, 477, 510, 511, 529, 567], "highest_polar_longitudinal_frequency_cm-1": 661}, "ground_state": {"method": "r²SCAN", "program": "dft", "energy_above_hull_meV_per_atom": 0, "magnetic_order": "antiferromagnetic", "kind_of_order_is_decided_in_this_method": false}, "notes_on_the_results": {"notes": ["Of the 7.64 that the ions add to the mean permittivity, 1.17 comes from the vibration at 148 cm⁻¹ (kinetic energy 51% La and 41% Cu), 0.89 from that at 248 cm⁻¹ (66% Cu, 23% O and 11% La) and 0.64 from that at 133 cm⁻¹ (61% Cu and 30% La). The polar vibrations' mean frequency, weighted by what each adds and taken over inverse squares, is 201 cm⁻¹.", "The lowest optical vibration's kinetic energy is 61% Cu and 30% La, and the highest one's 86% O and 14% Cu.", "Where the gap without exact exchange is narrow or closed, as it is here, HSE06's electronic permittivity can be far off.", "Whether it has a gap depends on its magnetic state, since it is a metal in at least one other that was tried.", "The structure's symmetry forbids piezoelectricity.", "For comparison, the crystal was relaxed again and calculated wholly in PBEsol, with a U of 7 eV on Cu. Its volume there is 0.7% smaller. That gives a mean electronic permittivity of 8.80 and a static one of 16.2, with the lowest vibration at 128 cm⁻¹. That relaxation, and any run in PBEsol with phonons or Berry phases, count in this record's times, but not in its values.", "The remaining notes are on the crystal's structure and ground state.", "The magnetic order is undecided, since the lowest states are too close to rank with confidence.", "Without a U, the gap in r²SCAN of a compound with moments on an open d shell can be several times too narrow."]}, "run_times": {"this_property": ["r²SCAN finite-difference Γ-point phonons with their ground state (14 atoms, 252 k-points, spin-polarised): 38 min on 16 vCPUs (AMD EPYC).", "r²SCAN single point with Berry-phase polarisation, 22 runs (14 atoms, 7×7×7 k-mesh, spin-polarised): 2.9 to 4.5 min each on 16 vCPUs (AMD EPYC), summing to 81 min.", "HSE06 single point (14 atoms, 60 k-points, spin-polarised): 47 s on 16 vCPUs (AMD EPYC).", "HSE06 DFPT permittivity and Born charges with their ground state (14 atoms, 60 k-points, spin-polarised): 36 min on 32 vCPUs (AMD EPYC).", "PBEsol+U single point, 4 runs (14 atoms, spin-polarised): from 12 s (36 k-points, light settings) to 21 s (60 k-points) on 4 vCPUs (AMD EPYC), summing to 65 s.", "PBEsol+U single point, 2 runs (14 atoms, spin-polarised): 18 s (256 k-points) and 36 s (252 k-points) on 16 vCPUs (AMD EPYC).", "PBEsol+U search for the lowest filling of the orbitals, 2 runs (14 atoms, 16 k-points, spin-polarised, light settings): 9 to 18 s each on 4 vCPUs (AMD EPYC).", "PBEsol+U relaxation (14 atoms, 5×5×5 k-mesh, spin-polarised, 7 steps): 30 s on 16 vCPUs (AMD EPYC).", "PBEsol+U single point with band energies, 3 runs (14 atoms, 252 k-points, spin-polarised): from 22 s (bands at 69 k-points) to 42 s (bands at 423 k-points) on 16 vCPUs (AMD EPYC), summing to 88 s.", "PBEsol+U DFPT Γ-point phonons, permittivity and Born charges with their ground state (14 atoms, 252 k-points, 640-point k-mesh for the field's response in a reduced basis, spin-polarised): 62 min on 32 vCPUs (AMD EPYC).", "Together these used 85 vCPU-hours."]}}